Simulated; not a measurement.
{"formula": "ZnIn2Ga", "space_group": "P4/mmm", "property": "plasma frequency and Fermi velocity", "method": {"name": "r²SCAN", "program": "The DFT code and BoltzTraP2 26.3.1", "known_error": "In our tests on 28 metals, its plasma frequencies missed the measured ones by 13% in the median and were mostly too high, most of all in the magnets Fe and FeSn, at 1.7 and 2.6 times the measured."}, "notes": ["BoltzTraP2 interpolated the bands from 10695 irreducible k-points. The sums over the Fermi surface are at 300 K, without spin–orbit coupling. The plasma frequency is Drude's, unscreened. All electrons are taken to have one mean free path λ, which isn't calculated. Correlations that make electrons heavier are left out."], "caution": "The crystal's structure or ground state is in some doubt; see the notes after the results.", "structure": {"cell": {"a": 3.181, "c": 8.349}, "sites": [["Zn", "1a", 0, 0, 0], ["In", "2h", 0.5, 0.5, 0.2387], ["Ga", "1b", 0, 0, 0.5]], "relaxed_in": "r²SCAN", "starting_structure": "a calculated one from the Alexandria database"}, "values": {"plasma_frequency_eV": 10.08, "rms_fermi_velocity_1e5_m_per_s": 14.6, "resistivity_times_mean_free_path_1e-16_ohm_m2": 7.37, "lowest_plasma_frequency_eV": 9.67, "highest_plasma_frequency_eV": 10.28, "resistivity_times_mean_free_path_along_best_axis_1e-16_ohm_m2": 7.24, "resistivity_times_mean_free_path_along_worst_axis_1e-16_ohm_m2": 7.64}, "ground_state": {"method": "r²SCAN", "program": "dft", "energy_above_hull_meV_per_atom": 130, "magnetic_order": "none"}, "notes_on_the_results": {"notes": ["The plasma frequency is 10.28 eV in the ab plane and 9.67 along c, with a root mean square of 10.08. On their own k-mesh, these sums have 0.38 states per eV and atom at the Fermi level.", "The resistivity times λ is 7.24 × 10⁻¹⁶ Ω m² in the ab plane and 7.64 along c, with a harmonic mean of 7.37.", "The remaining notes are on the crystal's structure and ground state.", "The crystal's relaxation moved far from the starting structure."]}, "run_times": {"this_property": ["r²SCAN single point with band energies, 8 runs (4 atoms, 486 k-points): from 13 s to 34 s (both of those: bands at 320 k-points) on 4 vCPUs (Intel Xeon), summing to 3.0 min.", "r²SCAN single point with band energies, 8 runs (4 atoms, 486 k-points): from 9 s (bands at 1,963 k-points) to 25 s (bands at 2,139 k-points) on 16 vCPUs, summing to 2.3 min.", "BoltzTraP2, band interpolation and Boltzmann transport, 4 runs (4 atoms): from 10 s (6 bands, 98 irreducible k-points) to 23 s (7 bands, 1,440 irreducible k-points) on 4 vCPUs (Intel Xeon), summing to 58 s.", "BoltzTraP2, band interpolation and Boltzmann transport, 2 runs (4 atoms, 7 bands): 71 s (3,927 irreducible k-points) and 9.6 min (10,695 irreducible k-points) on 32 vCPUs (Intel Xeon).", "Together these used 6.6 vCPU-hours."]}}